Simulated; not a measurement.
{"formula": "K2CuNbSe4", "space_group": "Fddd", "property": "lattice thermal conductivity", "of": {"temperature_K": 300}, "method": {"name": "the phonons' Boltzmann equation with three-phonon, four-phonon and isotope scattering, and wave-like tunnelling between branches, on forces from r²SCAN+rVV10", "program": "The DFT code, phono3py 4.13 and FourPhonon 1.3, with our own scripts for the force constants", "known_error": "In our test of r²SCAN near 300 K on 7 crystals with such strongly damped phonons, it was typically a factor of 1.4 from the measured value, and mostly too low."}, "notes": ["The crystal is taken as perfectly ordered, and any mixing of its elements on one kind of site, as in a solid solution, would usually lower the conductivity, and greatly if their masses differ widely.", "The conductivity is a mean over directions, for the perfect lattice as it is at 0 K, whether or not that survives to this temperature.", "The force constants were fitted to the forces in 86 randomly displaced supercells, with Born charges found by perturbation theory with r²SCAN.", "The strongest bonds set the cubic forces' share, which says little of a loosely held atom.", "The carriers' medians are weighted by the heat that each mode carries, and that of the free path needn't be the product of the other two. These medians follow whichever modes still carry the heat, so more scattering can raise them.", "The carriers' speed along a direction is only its part that way, and the figures that name no direction are of the mean.", "Branches are counted from the lowest at each wavevector.", "The phonons' mesh has 540 wavevectors, and a listed mode's share of the heat is that of all its equivalent wavevectors together. The modes nearest Γ also stand for the longer waves that the mesh misses, so their shares, and those of the lowest frequencies, depend on the mesh. The four-phonon rates are sampled at random, so the lifetime and share of a mode that is scattered mostly that way can be far off.", "Tunnelling between branches is in the conductivity, and is left out of the shares of the heat and of the medians.", "Wavevectors q are in the reciprocal axes of the conventional cell.", "The remaining notes are on the crystal's structure and ground state.", "r²SCAN+rVV10 puts Cu's and Ag's filled d levels too high, so such a compound's gap is typically 0.6 to 1.1 eV too narrow, and can close."], "caution": "Some of these results are doubtful; see the notes after them.", "structure": {"origin_choice": 2, "cell": {"a": 5.709, "b": 13.387, "c": 23.793}, "sites": [["K", "16g", 0.125, 0.125, 0.4451], ["Cu", "8a", 0.125, 0.125, 0.125], ["Nb", "8b", 0.125, 0.125, 0.625], ["Se", "32h", 0.1213, 0.2707, 0.9327]], "relaxed_in": "r²SCAN+rVV10", "starting_structure": "a calculated one from the Materials Project"}, "values": {"conductivity_W_per_m_K": 0.68, "conductivity_by_axis_W_per_m_K": {"a": 1.1, "b": 0.53, "c": 0.37}, "isotopically_pure_conductivity_W_per_m_K": 0.68, "conductivity_in_100_nm_grains_W_per_m_K": 0.6, "conductivity_by_axis_within_one_100_nm_grain_W_per_m_K": {"a": 1.1, "b": 0.43, "c": 0.3}, "frequency_below_which_heat_is_carried_in_100_nm_grains_cm-1": {"50%": 39, "90%": 119}, "percent_of_heat_by_the_lowest_three_branches_in_100_nm_grains": 37, "lattice_thermal_diffusivity_mm2_per_s": 0.49, "isochoric_heat_capacity_MJ_per_m3_K": 1.39, "heat_carriers": {"median_free_path_nm": 7.3, "median_speed_km_per_s": 1.6, "median_lifetime_ps": 3.5, "percent_of_heat_capacity_that_carries_half_the_heat": 1.5}, "heat_carriers_along_the_best_direction": {"median_speed_km_per_s": 1.6, "median_lifetime_ps": 2.4, "percent_of_heat_capacity_that_carries_half_the_heat": 1.6}, "heat_carriers_along_the_worst_direction": {"median_speed_km_per_s": 1.2, "median_lifetime_ps": 11, "percent_of_heat_capacity_that_carries_half_the_heat": 0.13}, "frequency_below_which_heat_is_carried_cm-1": {"50%": 35, "90%": 110}, "percent_of_heat_by_frequency_cm-1": {"0 to 20": 25, "20 to 40": 31, "40 to 60": 19, "60 to 80": 11, "80 to 100": 2, "100 to 120": 3, "120 to 140": 4, "over 140": 4}, "percent_of_heat_by_branch": {"1": 15, "2": 15, "3": 13, "4": 11, "5": 4, "6": 3, "7 to 48": 38}, "modes_that_carry_the_most_heat": [{"branch": 3, "at": "q = (0, 1/5, 0)", "equivalent_wavevectors": 2, "frequency_cm-1": 14, "speed_km_per_s": 2.7, "lifetime_ps": 53, "percent_of_heat": 3.9}, {"branch": 4, "at": "q = (1/9, 0, 0)", "equivalent_wavevectors": 2, "frequency_cm-1": 28, "speed_km_per_s": 4.2, "lifetime_ps": 8.1, "percent_of_heat": 1.9}, {"branch": 3, "at": "q = (0, 0, 1/3)", "equivalent_wavevectors": 2, "frequency_cm-1": 14, "speed_km_per_s": 3.0, "lifetime_ps": 25, "percent_of_heat": 1.9}, {"branch": 2, "at": "q = (0, 1/5, 1/3)", "equivalent_wavevectors": 4, "frequency_cm-1": 12, "speed_km_per_s": 1.7, "lifetime_ps": 35, "percent_of_heat": 1.8}, {"branch": 4, "at": "q = (1/9, 1/5, 0)", "equivalent_wavevectors": 4, "frequency_cm-1": 30, "speed_km_per_s": 3.9, "lifetime_ps": 5.0, "percent_of_heat": 1.5}, {"branch": 3, "at": "q = (0, 1/5, 1/3)", "equivalent_wavevectors": 4, "frequency_cm-1": 17, "speed_km_per_s": 2.3, "lifetime_ps": 17, "percent_of_heat": 1.5}, {"branch": 4, "at": "q = (1/9, 1/5, 1/3)", "equivalent_wavevectors": 8, "frequency_cm-1": 32, "speed_km_per_s": 3.5, "lifetime_ps": 3.3, "percent_of_heat": 1.4}, {"branch": 2, "at": "q = (1/9, 0, 1/3)", "equivalent_wavevectors": 4, "frequency_cm-1": 15, "speed_km_per_s": 2.1, "lifetime_ps": 15, "percent_of_heat": 1.3}], "heat_capacity_weighted_anharmonic_linewidth_percent_of_frequency": 5.5, "that_linewidth_without_four_phonon_scattering_percent": 3.1, "cubic_forces_at_classical_thermal_displacements_percent_of_harmonic": 21, "four_phonon_percent_of_heat_carrying_phonons_scattering": 19, "tunnelling_percent_of_conductivity": 17}, "ground_state": {"method": "r²SCAN+rVV10", "program": "dft", "energy_above_hull_meV_per_atom": 0, "magnetic_order": "none"}, "notes_on_the_results": {"notes": ["The conductivity would be 22% higher without four-phonon scattering, and 1% higher in the relaxation-time approximation.", "Our own correction for the longest sound waves, which phono3py's mesh samples poorly, gives 8% of the conductivity.", "The grains' walls are taken to scatter every phonon. The conductivity in grains includes 0.12 W/(m K) of tunnelling, which was calculated again with the walls' scattering added to the modes' widths. The values by axis within one grain include tunnelling.", "Tunnelling isn't calculated again for the mean values without four-phonon scattering and with one isotope of each element, but is held at 0.12 W/(m K).", "By the fitted force constants, the lowest optical mode at Γ is 23 cm⁻¹, moving the atoms mostly along b, with 62% of its kinetic energy on Se, 17% on Nb and 15% on Cu; and the lowest mode of the waves that double the cell, at the zone-boundary point q = (0, 0, 1), is 12 cm⁻¹, with 59% of its kinetic energy on Se, 17% on Nb, 12% on Cu and 12% on K. Under 40 cm⁻¹ the fit can be off by tens of cm⁻¹, and can hide a weak instability. A mode can be low because its atoms are heavy, so these shares needn't show which atom is held most loosely.", "At 300 K its phonons are strongly damped. Heat then also shifts their frequencies, which is left out, and can change the value by a third or more.", "A separate calculation of its harmonic spectrum, by frozen waves, found no imaginary mode at its own wavevectors."]}, "run_times": {"this_property": ["Drawing of randomly displaced supercells: 2 s on 4 vCPUs (AMD EPYC).", "r²SCAN+rVV10 single point, 90 runs: from 12 s (48 atoms, 6 k-points) to 51 s (80 atoms, 8 k-points) on 16 vCPUs (AMD EPYC), summing to 40 min.", "r²SCAN DFPT permittivity and Born charges with their ground state (16 atoms, 40 k-points, further k-points of its own for the field's response): 21 s on 16 vCPUs (AMD EPYC).", "phono3py and FourPhonon, phonon Boltzmann transport with three-phonon scattering and randomly sampled four-phonon processes, after a fit of force constants to given forces (16 atoms, 540 three-phonon q-points): 4.5 min on 16 vCPUs (Intel Xeon).", "Together these used 12 vCPU-hours."]}}